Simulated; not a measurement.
{"formula": "Al2GeO5", "space_group": "P-1", "property": "point defect", "of": {"defect": "Mg on Al's site", "site": ["Al", "2i", 0.4484, 0.7083, 0.6974]}, "method": {"name": "DD-RSH-CAM supercell at one k-point, with the atoms held where r²SCAN left them after a search in PBEsol, and corrected for its size", "program": "VASP 6.6.1, with our DFT code for the band gap and the permittivities, and pydefect 0.10.1 for the correction", "known_error": "Four deep acceptors' levels were 0.4 to 1.2 eV deeper than measured."}, "notes": ["VASP then ran DD-RSH-CAM on four of the defect's structures and on the perfect cell, with the atoms held. Those are the states that were stable in r²SCAN or might become so, and the hybrid hasn't tested any other charge. The valence-band top is the perfect cell's highest level, moved by r²SCAN's step from its k-point to the true top, and the gap of 8.1 eV is DD-RSH-CAM's by our DFT code. DD-RSH-CAM's share of exact exchange falls from 100% at short range to 32% at long range, which is the inverse of the crystal's electronic permittivity, and is half way between at 0.3 Å.", "Only the nearest neighbours are listed, so longer bonds may be left out.", "In our tests on nine oxides of Zn, Cd or main-group metals, DD-RSH-CAM's gap was always wider than the measured one, by 0.7 eV on average. So this gap may be too wide, and levels may lie nearer one edge or both than is given.", "The remaining notes are on the crystal's structure and ground state.", "The gap in r²SCAN is typically 20 to 30% too narrow, by our tests."], "caution": "Some of these results are doubtful; see the notes after them.", "structure": {"cell": {"a": 5.641, "b": 7.262, "c": 8.03, "alpha": 73.91, "beta": 89.86, "gamma": 78.86}, "sites": [["Al", "2i", 0.0446, 0.3177, 0.2971], ["Al", "2i", 0.1409, 0.9025, 0.3898], ["Al", "2i", 0.3392, 0.1078, 0.0885], ["Al", "2i", 0.4484, 0.7083, 0.6974], ["Ge", "2i", 0.2059, 0.7015, 0.066], ["Ge", "2i", 0.309, 0.2944, 0.6679], ["O", "2i", 0.048, 0.2918, 0.0597], ["O", "2i", 0.0583, 0.2833, 0.5475], ["O", "2i", 0.1367, 0.8826, 0.631], ["O", "2i", 0.1639, 0.8989, 0.159], ["O", "2i", 0.2519, 0.5117, 0.7326], ["O", "2i", 0.258, 0.4882, 0.2438], ["O", "2i", 0.3215, 0.1185, 0.3183], ["O", "2i", 0.3732, 0.1029, 0.8625], ["O", "2i", 0.4425, 0.7256, 0.4607], ["O", "2i", 0.4465, 0.7171, 0.9284]], "relaxed_in": "r²SCAN", "starting_structure": "a guess, made by putting other elements into another crystal's structure, and relaxing or resizing it with learned potentials"}, "values": {"host_band_gap_eV": 8.12, "stable_charges": [0, -1], "further_charges_may_be_stable": true, "transition_levels": [{"charges": "0/-1", "above_valence_band_eV": 2.08, "below_conduction_band_eV": 6.04}]}, "ground_state": {"method": "r²SCAN", "program": "our DFT code", "energy_above_hull_meV_per_atom": 0, "magnetic_order": "none"}, "notes_on_the_results": {"notes": ["Charges from +1 to −1 were calculated, in a supercell of 96 atoms whose images lie 9.8 Å apart. There, at one mean-value k-point, away from Γ, VASP relaxed twelve defect structures with PBEsol, and then, with r²SCAN, the best at each charge that the defect held. A relaxation stops, often at its first step in the second functional, once it is predicted to gain under 4 meV more in the first or 8 meV in the second, and that gain is counted. One that runs out of steps may have up to 50 meV left. The size correction (after Kumagai and Oba) uses a static permittivity of 8.0 to 9.1 by axis. Of three sites it is on the one that is lowest at a charge of −1, by 0.24 and 0.37 eV in PBEsol. Its other charges were started only there, and on another site its levels may differ. Of the four sites that Al has, only three were calculated.", "As the Fermi level rises through the gap, the defect's charge goes from 0 to −1. (0/−1) lies 2.08 eV above the valence-band top and 6.04 eV below the conduction-band bottom. No positive state was found to be stable in the gap (but no starting structure put a second hole into the first one's distortion).", "Counting from the valence-band top, the study from r²SCAN's energies, in HSE06's gap of 6.0 eV, has (0/−1) at 1.31 eV. That puts (0/−1) 4.72 eV below HSE06's conduction-band bottom. That study's energy at a charge of 0 isn't plain r²SCAN's, whose self-interaction tends to spread a carrier. The trapped hole's energy is taken from its orbital, as calculated in the same structure without that carrier.", "At a charge of −1, it has 6 O at 1.97 to 2.06 Å, where Al had 6 O at 1.87 to 1.96 Å. At a charge of 0, with one unpaired electron and 81% of the atoms' spin on one O, it has 6 O at 1.94 to 2.05 Å, where Al had 6 O at 1.87 to 1.96 Å.", "At a charge of +1, DD-RSH-CAM leaves a force of 2.2 eV/Å, net of any in the perfect cell, on an atom of a localised state that misses being stable by 0.08 eV, so that state might gain up to some tenths of an eV by relaxing. With self-interaction taken out, the study in r²SCAN traps a hole 1.31 eV from the valence-band top, at a charge of 0. Methods can differ by half an eV or more on such a carrier, even on one structure."]}, "run_times": {"this_property": ["Our DFT code, r²SCAN DFPT permittivity and Born charges with their ground state (32 atoms, 36 k-points, further k-points of its own for the field's response): 37 s on 16 vCPUs (AMD EPYC).", "Our DFT code, RPA@r²SCAN dielectric matrix at one q-point with its ground state (32 atoms, 2 k-points, 1,292 empty bands, 150 eV screening cutoff): 30 s on 16 vCPUs (Intel Xeon).", "Our DFT code, DD-RSH-CAM single point (32 atoms, 18 k-points): 1.8 min on 16 vCPUs (Intel Xeon).", "Our DFT code, DD-RSH-CAM's screened stand-in single point with band energies (32 atoms, 18 k-points, bands at 1 k-point): 3.3 min on 16 vCPUs (Intel Xeon).", "Our DFT code, r²SCAN single point (32 atoms, 36 k-points): 13 s on 16 vCPUs (Intel Xeon).", "Our DFT code, HSE06 single point with band energies (32 atoms, 18 k-points, bands at 1 k-point): 76 s on 16 vCPUs (Intel Xeon).", "Our DFT code, r²SCAN single point with band energies (32 atoms, 60 k-points, bands at 4 k-points): 10 s on 16 vCPUs (Intel Xeon).", "Our DFT code, r²SCAN DFPT Γ-point phonons, permittivity and Born charges with their ground state (32 atoms, 36 k-points, further k-points of its own for the field's response): 1.8 min on 16 vCPUs (AMD EPYC).", "pydefect, finite-size charge corrections, 20 runs: 2 s each on 4 vCPUs, summing to 40 s.", "Its runs, timed or not, include those on the perfect crystal, and the semilocal search for the defect's structures."]}}